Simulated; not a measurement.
{"formula": "TaMnAl", "space_group": "R-3m", "property": "relaxed structure and formation energy", "method": {"name": "r²SCAN", "program": "dft", "known_error": "On magnetic metals in our tests, it missed measured formation enthalpies by 0.08 eV per atom and volumes by 2% on average. Its competing phases and elements may have used any of our builds. Put on one zero, their energies agreed within 0.13 meV per atom in nine of ten, but about one magnetic run in fifty ended in another state."}, "notes": ["A learned potential took the relaxation's first steps, and DFT finished it. No distortion of lower symmetry was looked for, except any that an order of spins or orbitals brings, so the crystal may be unstable against one.", "The values with spin–orbit coupling rest on a further run, with no atom moved and the spins started along c. All the others leave it out.", "The hull is built from a list of measured and predicted phases of these elements, in the same method. Most of those were relaxed by a learned potential and then loosely by DFT, which in a few left the potential's cell as it was.", "In our tests the cohesive energies of 22 transition metals missed by 0.4 eV per atom on average, and a compound carries its elements' errors in proportion.", "The states at the Fermi level are averaged over about 0.1 eV.", "A label such as Ta1 counts that element's sites, in the structure's order.", "The formation energy is relative to bcc Ta, antiferromagnetic δ-Mn (lower in r²SCAN than its usual form) and fcc Al.", "r²SCAN can give a metal moments that are too large, or that the real one lacks, and can choose the wrong order."], "caution": "Some of these results are doubtful; see the notes after them.", "values": {"formation_energy_eV_per_atom": -0.246, "energy_above_hull_meV_per_atom": 66, "cohesive_energy_eV_per_atom": 5.17, "band_gap_eV": 0.0, "states_at_fermi_level_per_eV_per_atom": 0.54, "unenhanced_sommerfeld_coefficient_mJ_per_K2_per_mol_of_atoms": 1.28, "density_g_per_cm3": 9.8, "volume_Å3_per_atom": 14.84, "magnetic_order": "antiferromagnetic", "kind_of_order_is_decided_in_this_method": true, "net_moment_μB_per_formula_unit": 0.0, "formation_energy_with_spin_orbit_eV_per_atom": -0.25, "band_gap_with_spin_orbit_eV": 0.0, "states_at_fermi_level_with_spin_orbit_per_eV_per_atom": 0.55, "dimensions_of_bonding": 3, "is_polar": false, "nearest_neighbours_Å": {"Mn–Mn": 2.41, "Mn–Al": 2.47, "Al–Al": 2.5, "Ta–Mn": 2.9, "Ta–Al": 2.92}, "neighbours": {"Ta1": "6 Al (3 at 2.92 and 3 at 2.97 Å), 6 Mn at 2.94 Å and 4 Ta (1 at 3.01 and 3 at 3.07 Å)", "Ta2": "9 Mn (6 at 2.90 and 3 at 2.92 Å), 3 Al at 2.94 Å and 4 Ta (1 at 3.01 and 3 at 3.10 Å)", "Ta3": "3 Mn at 2.92 Å, 9 Al (3 at 2.95 and 6 at 2.96 Å) and 4 Ta (3 at 3.07 and 1 at 3.14 Å)", "Mn": "4 Mn (2 at 2.41 and 2 at 2.60 Å), 2 Al at 2.47 and 2.52 Å and 6 Ta (2 at 2.90, 2 at 2.92 and 2 at 2.94 Å) [icosahedron]", "Al1": "6 Mn at 2.52 Å and 6 Ta at 2.94 Å [icosahedron]", "Al2": "3 Mn at 2.47 Å, 3 Al at 2.61 Å and 6 Ta (3 at 2.92 and 3 at 2.95 Å) [icosahedron]", "Al3": "6 Al (4 at 2.50 and 2 at 2.61 Å) and 6 Ta (4 at 2.96 and 2 at 2.97 Å) [icosahedron]"}, "lowest_mixture_of_other_formulas": [{"formula": "Ta2MnAl3", "space_group": "R-3m", "share_of_atoms": 0.5, "formation_energy_eV_per_atom": -0.365, "structure_is_from": "Alexandria"}, {"formula": "Ta2Mn3Al", "space_group": "P6_3/mmc", "share_of_atoms": 0.5, "formation_energy_eV_per_atom": -0.214, "structure_is_by_analogy": true}], "energy_above_that_mixture_meV_per_atom": 43}, "structure": {"cell": {"a": 5.007, "c": 36.911}, "sites": [["Ta", "6c", 0, 0, 0.2369], ["Ta", "6c", 0, 0, 0.3183], ["Ta", "6c", 0, 0, 0.4574], ["Mn", "18h", 0.1602, 0.8398, 0.612], ["Al", "3a", 0, 0, 0], ["Al", "6c", 0, 0, 0.1079], ["Al", "9d", 0.5, 0, 0.5]], "relaxed_in": "r²SCAN", "before_relaxation": {"source": "a calculated one from the Alexandria database", "space_group": "R-3m", "cell": {"a": 4.978, "c": 36.46}, "sites": [["Ta", "6c", 0, 0, 0.2386], ["Ta", "6c", 0, 0, 0.3195], ["Ta", "6c", 0, 0, 0.4549], ["Mn", "18h", 0.1585, 0.8415, 0.6123], ["Al", "3a", 0, 0, 0], ["Al", "6c", 0, 0, 0.1065], ["Al", "9d", 0.5, 0, 0.5]]}}, "notes_on_the_results": {"notes": ["The crystal lies 66 meV per atom above another structure of this formula, one from Alexandria in space group Imma. That structure has a formation energy of −0.312 eV per atom and 14.9 Å³ per atom, and is listed with 6 atoms in its primitive cell. On its own mesh of k-points, that structure's gap is zero in r²SCAN.", "A non-collinear magnetic order, of which none was calculated, is likely to be lower.", "In its magnetic order, a distortion strains the crystal by up to 0.8% and shifts atoms by up to 0.04 Å, which is averaged out in the structure that is given."]}, "run_times": {"relaxation_and_ground_state": ["The learned potential PET-OMat, first guess at the structure, which DFT may not use (18 atoms): 11 s on 4 vCPUs (Intel Xeon).", "r²SCAN single point (18 atoms, 49 k-points, spin-polarised): 46 s on 4 vCPUs (Intel Xeon).", "r²SCAN single point, 4 runs (18 atoms, spin-polarised, light settings): from 23 s (196 k-points) to 35 s (242 k-points) on 16 vCPUs (Intel Xeon), summing to 1.9 min.", "r²SCAN relaxation, 10 runs (spin-polarised): from 23 s to 2.8 min (both of those: 18 atoms, 169 k-points, 6 steps) on 16 vCPUs (Intel Xeon), summing to 14 min.", "r²SCAN single point, 2 runs (18 atoms): 18 s (242 k-points, light settings) and 29 s (49 k-points, spin-polarised) on 4 vCPUs (Intel Xeon).", "r²SCAN single point, 25 runs (spin-polarised): from 15 s (18 atoms, 242 k-points, light settings) to 1.8 min (36 atoms, 216 k-points) on 16 vCPUs (Intel Xeon), summing to 19 min.", "r²SCAN single point with band energies (18 atoms, 432 k-points, bands at 233 k-points, spin-polarised): 3.6 min on 16 vCPUs (Intel Xeon).", "r²SCAN single point with density of states (18 atoms, 72 k-points, 576-point k-mesh for the density of states, spin-polarised): 80 s on 16 vCPUs (Intel Xeon).", "r²SCAN+SOC single point with density of states (18 atoms, 72 k-points, 576-point k-mesh for the density of states): 3.9 min on 16 vCPUs (Intel Xeon).", "Together these used 12 vCPU-hours."]}}